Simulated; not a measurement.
{"formula": "VSF3", "space_group": "P2_1/c", "property": "magnetic ground state among collinear orders", "method": {"name": "r²SCAN+U (U = 1 eV on V)", "program": "dft", "known_error": "On oxides and halides with a U in our tests, it told rightly whether a magnet has a net moment or is an antiferromagnet in 158 of 184, missed measured ordered moments by 0.3 μB on average, and gave an order to 10 of 11 that really have none. Its competing phases and elements may have used one too. Put on one zero, their energies agreed within 0.13 meV per atom in nine of ten, but about one magnetic run in fifty ended in another state."}, "notes": ["The moments are spins alone, and a site's is that within a sphere whose radius is about 0.4 of its atom's shortest bond.", "In our tests on five chlorides and bromides, the gap in r²SCAN with a U was up to 1.5 eV too narrow. We have tested no fluoride, whose gap may be several eV too narrow."], "caution": "Some of these results are doubtful; see the notes after them.", "values": {"magnetic_order": "antiferromagnetic", "kind_of_order_is_decided_in_this_method": true, "net_moment_μB_per_formula_unit": 0.0, "site_moments_μB": {"V": [1.37, -1.37], "S": [0.06, -0.06]}, "list_of_orders": [{"order": "the ground state's order (spins opposed in all of the V–V pairs at 3.25 Å, all at 3.84 Å and all at 4.50 Å)", "energy_meV_per_magnetic_atom": -11.3}, {"order": "spins opposed in all of the V–V pairs at 3.25 Å, none at 3.84 Å and all at 4.50 Å", "energy_meV_per_magnetic_atom": -11.3}, {"order": "spins opposed in all of the V–V pairs at 3.25 Å, half at 3.84 Å and none at 4.50 Å", "energy_meV_per_magnetic_atom": -10.7}, {"order": "spins opposed in none of the V–V pairs at 3.25 Å, half at 3.84 Å and none at 4.50 Å", "energy_meV_per_magnetic_atom": -7.9}, {"order": "parallel spins", "energy_meV_per_magnetic_atom": 0}]}, "structure": {"cell": {"a": 6.024, "b": 5.173, "c": 9.86, "beta": 105.87}, "sites": [["V", "4e", 0.1365, 0.1208, 0.393], ["S", "4e", 0.4147, 0.077, 0.0576], ["F", "4e", 0.0645, 0.1033, 0.7629], ["F", "4e", 0.1306, 0.6713, 0.0269], ["F", "4e", 0.3846, -0.0065, 0.3477]], "relaxed_in": "r²SCAN+U (U = 1 eV on V)", "starting_structure": "a calculated one from the Open Quantum Materials Database"}, "ground_state": {"method": "r²SCAN+U", "program": "dft", "energy_above_hull_meV_per_atom": 275}, "notes_on_the_results": {"notes": ["By their coarse meshes of k-points, the list's energies can be several meV off.", "The crystal's relaxation moved far from the starting structure.", "Spins are opposed in all of the V–V pairs at 3.26 Å and in all at 3.85 Å. The spins form alternating (001) layers, 2.0 to 2.7 Å apart. The pairs that F bridges at over 140° are V–F–V at 3.85 Å (157°), all opposed.", "This is the lowest state found from 19 collinear starts. The list's distances and energies, per V, are from rougher runs with fewer k-points, on the structure relaxed from parallel spins. With the two compared states relaxed and with the full k-points, this state lies 13.1 meV per V below parallel spins. The list leaves out further states, from −7.3 up.", "The electrons with a U may settle in several states, and this is the lowest that a search found in this cell."]}}